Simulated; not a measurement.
{"formula": "Tb3YN4", "space_group": "Cmmm", "property": "effective masses", "method": {"name": "r²SCAN without spin–orbit coupling or phonons, as the bare bands' conductivity masses, averaged over each edge's carriers at 300 K", "program": "Our DFT code and BoltzTraP2 26.3.1"}, "notes": ["A carrier's mass is the harmonic mean over directions.", "The distance to the next band is the least at one k-point, among the states within 0.1 eV of the edge.", "Real 4f levels, which are left out, can lie within the gap, and then take the place of a band edge.", "The remaining notes are on the crystal's structure and ground state.", "Tb is calculated as trivalent, with its 4f electrons held in the core, so their moment and levels are left out. Its PAW file is pslibrary's, regenerated with an added f projector that was set by agreement with VASP."], "caution": "Some of these results are doubtful; see the notes after them.", "structure": {"cell": {"a": 6.956, "b": 9.838, "c": 3.478}, "sites": [["Tb", "2a", 0, 0, 0], ["Tb", "4f", 0.25, 0.25, 0.5], ["Y", "2b", 0.5, 0, 0], ["N", "4h", 0.2508, 0, 0.5], ["N", "4i", 0, 0.2504, 0]], "relaxed_in": "r²SCAN", "starting_structure": "a calculated one from the Alexandria database"}, "values": {"electron_mass_mₑ": 0.19, "electron_density_of_states_mass_mₑ": 0.55, "effective_density_of_conduction_states_at_300_K_per_cm3": 1e+19, "conduction_bottom_at": "Γ", "distance_to_the_next_conduction_band_eV": 0.0, "hole_mass_mₑ": 0.48, "hole_masses_by_direction_mₑ": {"along c": 0.48, "along a": 0.48, "along b": 0.49}, "hole_density_of_states_mass_mₑ": 1.2, "effective_density_of_valence_states_at_300_K_per_cm3": 3.2e+19, "valence_top_at": "Γ", "distance_to_the_next_valence_band_eV": 0.0}, "ground_state": {"method": "r²SCAN", "program": "our DFT code", "energy_above_hull_meV_per_atom": 0, "magnetic_order_without_4f_moments": "none"}, "notes_on_the_results": {"notes": ["Three bands meet at the valence top, to within 5 meV.", "The gap of these bands, 0.38 eV, is well under HSE06's, 0.86, so a light band's mass is probably too light.", "The remaining notes are on the crystal's structure and ground state.", "In r²SCAN, a gap as narrow as this crystal's is often half the real one, or less."], "on_the_method": {"known_error": "These bands' gap is far from HSE06's, which our tests don't cover, and a light band's mass can then be off by a factor of two or more."}}, "run_times": {"this_property": ["Our DFT code, r²SCAN single point with band energies, 2 runs (8 atoms, 225 k-points): 14 s (bands at 80 k-points) and 21 s (bands at 160 k-points) on 4 vCPUs (Intel Xeon).", "Our DFT code, r²SCAN single point with band energies, 4 runs (8 atoms, 225 k-points): from 4 s (bands at 225 k-points) to 12 s (bands at 320 k-points) on 16 vCPUs, summing to 32 s.", "BoltzTraP2, band interpolation and Boltzmann transport (8 atoms, 7 bands, 682 irreducible k-points): 38 s on 4 vCPUs (AMD EPYC).", "Together these used 13 vCPU-minutes."]}}